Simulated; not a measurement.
{"formula": "LiMn3Al2O6(OH)6", "space_group": "C2/m", "property": "refractive index and optical absorption", "method": {"name": "r²SCAN+U+rVV10 by independent particles, moved to HSE06's gap, without excitons, local fields, phonons or spin–orbit coupling", "program": "dft", "known_error": "We have no test on magnets, and in our tests on 54 other crystals with direct gaps over 1.2 eV, it missed the refractive index measured below the gap by 3% on average."}, "notes": ["In a magnet one shift for all transitions is crude, and those within an ion's own shell, which colour many such crystals, are missing. Local fields would lower the index and the absorption most for light polarised perpendicular to its layers. In our tests on four layered semiconductors, that index less the one within the layers was 0.2 to 0.6 too high, so a large birefringence may be half the real one, and a small one many times too small or of the wrong sign.", "The onsets share the error of HSE06's gap. In our tests on 44 magnetic insulators of 3d metals, HSE06 missed the measured gap, mostly an edge of absorption, by 0.7 eV on average, and was usually too wide.", "The remaining notes are on the crystal's structure and ground state.", "In our tests on oxides, the gap in r²SCAN with a U missed measured ones by 0.5 eV on average, and was about as often too wide as too narrow.", "r²SCAN+U+rVV10 can choose the wrong magnetic order, or give one to a crystal that really has none."], "values": {"refractive_index_at_long_wavelengths": 1.95, "electronic_permittivity": 3.81, "refractive_index_at_589_nm": 2.02, "refractive_index_at_589_nm_by_polarisation": {"along c": 1.87, "perpendicular to the bc plane": 2.05, "along b": 2.14}, "birefringence_at_long_wavelengths": 0.216, "birefringence_at_589_nm": 0.268, "abbe_number": null, "onset_of_direct_absorption_at_1_per_μm_eV": 2.67, "onset_above_band_gap_eV": 0.12, "onset_of_direct_absorption_at_10_per_μm_eV": 4.42, "direct_absorption_at_589_nm_per_μm": 0, "efficiency_of_an_ideal_solar_cell_0.5_μm_thick_by_direct_absorption_percent": 3.9}, "structure": {"cell": {"a": 5.1, "b": 8.65, "c": 9.555, "beta": 100.19}, "sites": [["Li", "2a", 0, 0, 0], ["Mn", "2d", 0, 0.5, 0.5], ["Mn", "4h", 0, 0.1649, 0.5], ["Al", "4g", 0, 0.3329, 0], ["O", "4i", 0.1682, 0, 0.6093], ["O", "4i", 0.3275, 0, 0.8964], ["O", "8j", 0.2051, 0.331, 0.6002], ["O", "8j", 0.2156, 0.1803, 0.1042], ["H", "4i", 0.2686, 0, 0.7936], ["H", "8j", 0.2419, 0.1748, 0.2074]], "relaxed_in": "r²SCAN+U+rVV10 (U = 1.7 eV on Mn)", "starting_structure": "a calculated one from the Materials Project"}, "ground_state": {"method": "r²SCAN+U+rVV10", "program": "dft", "energy_above_hull_meV_per_atom": 0, "magnetic_order": "antiferromagnetic"}, "notes_on_the_results": {"notes": ["Every transition is moved up by 1.31 eV, which makes the least direct gap 2.66 eV, as in HSE06. The band gap in HSE06 is 2.55 eV, and without phonons nothing is absorbed between the two. The calculated cell, of 48 atoms, is nearly 6 copies of a smaller one, whose bands it folds together, so the least direct gap here may be an indirect gap of that smaller cell.", "The transition across r²SCAN+U+rVV10's least direct gap is weak: its Kane energy 2|p|²/m is 0.02 eV, as a mean over polarisations. No transition at that point up to 3.0 eV higher has a mean Kane energy of 1 eV.", "Some polarisation reaches 1 per μm at 2.66 eV, and each has done so by 4.02 eV. But they don't all reach it at once until 4.29 eV.", "Up to 10 eV, the mean ε₂, smoothed by 0.1 eV, has peaks of 0.58 at 3.6 eV, 4.5 at 4.8 eV and 3.4 at 6.6 eV.", "The mean index rises by 0.0696 from 656 to 486 nm, for an Abbe number of 14.7, which doesn't count, since the crystal absorbs at or near those wavelengths.", "Sunlight (AM1.5G) offers 5.7 mA/cm² above the band gap of 2.55 eV, of which a film 500 nm thick on a mirror, with no reflection at its front, absorbs 1.9 by direct transitions. With only the radiative loss of a perfect absorber with that gap, a film's efficiency would be 3.9%."]}, "run_times": {"this_property": ["HSE06 single point with band energies (48 atoms, 16 k-points, bands at 4 k-points, spin-polarised): 70 s on 16 vCPUs (AMD EPYC).", "r²SCAN+U+rVV10 single point with independent-particle optics (48 atoms, 120 k-points, 60-point k-mesh for the optics, 269 bands, k·p interpolation between the k-points, spin-polarised): 4.0 min on 16 vCPUs (Intel Xeon).", "r²SCAN+U+rVV10 single point with independent-particle optics (48 atoms, 120 k-points, 1 k-point for the optics, 87 empty bands, spin-polarised): 3.1 min on 16 vCPUs (Intel Xeon).", "Together these used 2.2 vCPU-hours."]}}